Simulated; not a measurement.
{"material": "amorphous Al₅₅Ca₂₆P₁₉ oxide", "nominal_atomic_percent": {"Al": 21.48, "Ca": 10.16, "O": 60.94, "P": 7.42}, "how_its_cells_were_made": "The learned potential PET-MAD-S 1.6 cooled 6 melts of about 99 atoms (starting temperature 3000 to 3800 K) at 66 to 83 K/ps, with its pressure corrected to DFT's, to 45% of their starting temperature, and then to 300 K in a few ps. VASP, in r²SCAN+rVV10 without spin, then relaxed each glass's atoms and volume at 0 K. Springs kept the hot anions from pairing. So fast a quench leaves more disorder than a real glass has, and the composition may really crystallise or unmix.", "cell": "Number 1 of 6. One cell's values scatter about the glass's.", "atoms_in_the_cell": {"Al": 21, "Ca": 10, "O": 59, "P": 7}, "structure": {"method": "A learned potential's quench, last relaxed in r²SCAN+rVV10 by our DFT code.", "cubic_cell_side_angstrom": 10.551, "positions_angstrom": {"Al": [[5.82, 5.03, 1.8], [2.95, 3.64, 5.27], [3.78, 5.76, 3.76], [5.38, 6.55, 6.22], [2.23, 0.75, 3.92], [4.84, 1.3, 2.38], [1.98, 2.45, 9.5], [7.8, 7.63, 6.7], [5.11, 9.34, 7.72], [7.36, 6.31, 3.53], [8.59, 4.85, 5.79], [8.73, 4.37, 1.0], [6.51, 3.4, 9.91], [5.99, 10.09, 10.53], [6.09, 3.66, 7.29], [6.03, 3.39, 4.39], [5.55, 5.93, 9.23], [4.6, 1.41, 7.98], [5.75, 0.79, 5.51], [0.34, 1.9, 1.64], [8.36, 5.51, 8.78]], "Ca": [[3.93, 8.86, 4.02], [1.77, 6.79, 6.12], [8.71, 0.86, 9.67], [0.23, 4.39, 3.63], [7.92, 1.72, 2.23], [0.8, 9.89, 0.45], [1.6, 0.25, 6.89], [8.32, 7.66, 0.47], [1.06, 6.1, 10.21], [0.03, 9.42, 4.18]], "O": [[3.6, 0.26, 2.94], [5.31, 5.32, 7.53], [2.57, 3.92, 10.47], [0.77, 5.59, 7.99], [10.48, 10.28, 8.73], [5.35, 2.76, 8.83], [10.25, 7.98, 9.62], [9.99, 0.54, 5.8], [2.91, 1.48, 8.38], [6.01, 0.65, 1.31], [0.76, 5.98, 1.95], [8.78, 2.32, 4.4], [5.55, 0.09, 8.86], [0.61, 3.09, 8.46], [4.72, 8.84, 0.17], [4.04, 6.67, 9.67], [10.27, 4.08, 6.27], [7.47, 4.0, 8.47], [7.49, 0.84, 6.05], [7.82, 2.94, 0.32], [8.71, 8.71, 7.82], [5.25, 2.27, 6.49], [4.59, 10.45, 6.5], [7.67, 8.16, 3.02], [9.39, 5.3, 10.18], [7.66, 5.69, 1.74], [0.76, 0.85, 3.02], [2.49, 2.01, 5.08], [2.07, 9.81, 4.91], [5.52, 6.25, 3.07], [8.38, 10.49, 3.84], [7.13, 6.64, 9.34], [0.6, 7.14, 4.22], [8.62, 6.06, 7.11], [0.62, 8.45, 7.23], [2.28, 8.17, 10.49], [9.82, 3.35, 1.89], [6.15, 9.59, 4.51], [3.6, 8.75, 8.44], [6.04, 7.98, 7.19], [2.77, 7.19, 2.92], [1.87, 3.2, 2.26], [2.25, 4.04, 6.86], [3.95, 6.92, 5.33], [7.08, 3.89, 5.79], [0.67, 8.47, 2.18], [9.59, 0.76, 1.06], [4.1, 2.5, 1.31], [7.6, 9.59, 10.37], [4.55, 4.27, 4.75], [5.68, 4.78, 0.04], [8.42, 8.65, 5.34], [6.44, 3.67, 2.72], [1.36, 1.52, 0.22], [8.79, 5.4, 4.17], [2.24, 5.01, 4.43], [5.7, 1.65, 3.97], [6.86, 6.64, 5.3], [3.8, 4.82, 2.0]], "P": [[0.81, 4.19, 7.39], [7.56, 9.15, 4.18], [3.04, 3.61, 1.39], [3.64, 8.14, 9.87], [8.73, 1.05, 5.17], [10.15, 8.81, 8.32], [1.21, 7.18, 2.8]]}}, "density": {"method": "The volume that VASP's r²SCAN+rVV10 gave after the learned potential's quench.", "known_error": "It was 4% from the measured density (root mean square) in 45 oxide glasses and dense films.", "g_per_cm3": 3.01}, "thermal_conductivity": {"method": "Calculated by the harmonic theory of Allen and Feldman, in r²SCAN+rVV10 without spin, by our plane-wave PAW DFT code. That relaxed the cell's atoms again at its volume, to 0.003 eV/Å, and found its force constants by perturbation theory, at 500 eV and Γ. They were interpolated to 4×4×4 wavevectors, with the long-ranged forces of the Born charges. A mode's diffusivity sums its couplings to the others by the heat flux, and we gave that sum's delta function a Gaussian's standard deviation of 1.4 meV, which is four spacings of the lower half of the modes. The modes have Bose–Einstein statistics, and the structure is frozen at every temperature. Anharmonicity, the long free paths of sound waves, any electrons' heat and a film's interfaces are left out.", "known_error": "It usually reads low, and it failed its check on films. For about 55 bulk oxide glasses at room temperature, it gave a median 0.8 of the measured value, and 0.65 to 1.1 for eight in ten. About a quarter of those were measured as diffusivities, which we multiplied by our own heat capacities. For 19 oxide and nitride films the median was 0.8 too, but that range was 0.5 to 1.6, and it predicted the changes between one laboratory's films no better than assuming none. In–Zn and In–Ga–Zn oxides read 0.45 to 0.75, and no oxide of Hf or Zr could be checked. Other temperatures are nearly unchecked, and the cold values can be much lower still, as Si₃N₄'s was at 100 K.", "at_300_k_w_per_m_k": 0.954, "along_x_y_and_z_at_300_k_w_per_m_k": [0.868, 0.954, 1.04], "by_temperature_w_per_m_k": {"100 K": 0.457, "150 K": 0.651, "200 K": 0.788, "250 K": 0.884, "300 K": 0.954, "400 K": 1.04, "500 K": 1.1, "600 K": 1.13}}, "dielectric_response": {"method": "Perturbation theory in r²SCAN+rVV10 by our DFT code, on a shifted 2×2×2 mesh, with the ions' part from the harmonic modes at Γ. One soft mode can dominate that part in a cell.", "known_error": "These weren't themselves checked against measurements. In 356 oxide cells both constants were a median 2% above those of a method in VASP, whose static constant erred by about 25% against measured oxides. That one was 1.6 to 1.8 times too high for five of nine films with much La or Zr, and only 0.4 to 0.6 of the four highest measured constants, those of Nb₂O₅, SrTa₂O₆, LaLuO₃ and a bismuth borate.", "electronic_dielectric_constant": 2.74, "static_dielectric_constant": 8.56, "mean_born_charges_e": {"Al": 2.7, "Ca": 2.39, "O": -1.77, "P": 3.41}}, "run_times": ["r²SCAN+rVV10 relaxation, perturbation theory with a field and Allen–Feldman sums in our DFT code (97 atoms): 493 s on 16 vCPUs (AMD EPYC)."]}